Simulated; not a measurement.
{"formula": "ZrTi5Ru6", "space_group": "Immm", "property": "Mössbauer parameters", "of": {"nucleus": "99Ru"}, "method": {"name": "r²SCAN", "program": "dft", "known_error": "In our tests its isomer shifts missed 11 measured ones by 0.06 mm/s on average, of a range of 1.9."}, "notes": ["The parameters are for atoms at rest. Velocities are for the γ ray of 89.4 keV. The coupling is eQVzz, for the excited level's tabulated quadrupole moment Q of +231 mb (Stone, IAEA, INDC(NDS)-0833, 2021). A site's number counts its element's sites in the structure's order.", "The isomer shift is against Ru metal, from the density at the nucleus by a straight line that is fitted to the measured shifts of 11 sites. Four of those are complex ions, which we calculated in salts of our own choice. We haven't compared this nucleus's calculated couplings with measured ones."], "values": {"sites": {"Ru1": {"isomer_shift_mm_per_s": 0.01, "quadrupole_coupling_mm_per_s": 0.15, "Vzz_1e21_V_per_m2": 1.88, "asymmetry": 0.31, "Vzz_axis": "along a"}, "Ru2": {"isomer_shift_mm_per_s": 0.01, "quadrupole_coupling_mm_per_s": 0.15, "Vzz_1e21_V_per_m2": 1.98, "asymmetry": 0.15, "Vzz_axis": "along its bonds to Ti and Zr"}}, "mean_isomer_shift_mm_per_s": 0.01}, "structure": {"cell": {"a": 4.381, "b": 6.211, "c": 13.153}, "sites": [["Zr", "2a", 0, 0, 0], ["Ti", "2d", 0.5, 0, 0.5], ["Ti", "4i", 0, 0, 0.3337], ["Ti", "4j", 0.5, 0, 0.1704], ["Ru", "4h", 0, 0.2426, 0.5], ["Ru", "8l", 0, 0.2534, 0.1693]], "relaxed_in": "r²SCAN", "starting_structure": "a calculated one from the Alexandria database"}, "ground_state": {"method": "r²SCAN", "program": "dft", "energy_above_hull_meV_per_atom": 27, "magnetic_order": "none"}, "notes_on_the_results": {"notes": ["By Löwdin's projections, Ru1's d orbitals hold 7.43 electrons, and dxy + dx²−y² − (dxz + dyz)/2 − dz² is −0.01, with z along the axis of Vzz; Ru2's d orbitals hold 7.43 electrons, and dxy + dx²−y² − (dxz + dyz)/2 − dz² is −0.01, with z along the axis of Vzz. These counts move charge from anions to cations, so they compare only between sites with like neighbours, and to about 0.03 electron. A positive imbalance makes Vzz more positive, but uneven p orbitals, which aren't counted, often outweigh it."]}, "run_times": {"this_property": ["r²SCAN single point with electric field gradients (12 atoms, 1,080 k-points): 23 s on 16 vCPUs (Intel Xeon).", "r²SCAN single point with electric field gradients (12 atoms, 480 k-points): 35 s on 4 vCPUs (Intel Xeon).", "r²SCAN single point (12 atoms, 480 k-points): 80 s on 4 vCPUs (Intel Xeon).", "Together these used 14 vCPU-minutes."]}}